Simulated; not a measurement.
{"formula": "Pd9GaSn2", "space_group": "P4/mmm", "property": "electric field gradients and quadrupole couplings", "method": {"name": "r²SCAN", "program": "dft", "known_error": "In our tests on 74 crystals, 83 quadrupole couplings of various elements lay typically 10% from the measured ones, and within 25% four times in five, though small ones can be far off."}, "notes": ["Spin–orbit coupling is left out, which can move the gradients at and beside Sn. In our tests it moved some heavy elements' by next to nothing, and Bi's in Bi₂Se₃ by over half."], "caution": "Some of these results are doubtful; see the notes after them.", "values": {"sites": null}, "structure": {"cell": {"a": 3.977, "c": 11.815}, "sites": [["Pd", "1a", 0, 0, 0], ["Pd", "2e", 0, 0.5, 0.5], ["Pd", "2g", 0, 0, 0.3302], ["Pd", "4i", 0, 0.5, 0.1591], ["Ga", "1c", 0.5, 0.5, 0], ["Sn", "2h", 0.5, 0.5, 0.328]], "relaxed_in": "r²SCAN", "starting_structure": "a calculated one from the Alexandria database"}, "ground_state": {"method": "r²SCAN", "program": "dft", "energy_above_hull_meV_per_atom": 26, "magnetic_order": "none"}, "notes_on_the_results": {"notes": ["The gradients are for atoms at rest. Vzz is the tensor's principal value of largest size, in 10²¹ V/m², and η its asymmetry. C_Q is the size of eQVzz/h, for ⁶⁹Ga, which has spin 3/2 and Q = +171 mb (Stone, IAEA, INDC(NDS)-0833, 2021). A site's number counts its element's sites in the structure's order. None is given as a value, since a gradient at Ga didn't settle.", "The gradient at Ga didn't settle, since its Vzz of about +0.14 changes by 0.06 on a coarser mesh of k-points.", "Vzz at other sites: Pd1 −5.07, Pd2 −7.63, Pd3 −7.65, Pd4 −6.78, Sn +0.21.", "At another element's site that isn't called unsure, a coarser mesh of k-points may change the gradient by up to a quarter, or by 0.04 × 10²¹ V/m² where it is small."]}, "run_times": {"this_property": ["r²SCAN single point with electric field gradients (12 atoms, 1,014 k-points): 15 s on 16 vCPUs (AMD EPYC).", "r²SCAN single point with electric field gradients (12 atoms, 486 k-points): 28 s on 4 vCPUs (AMD EPYC).", "Together these used 5.9 vCPU-minutes."]}}